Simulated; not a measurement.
{"title": "Diffusion of Y through PtAl₂, by Al vacancies", "series": ["Guests in PtAl₂, on the Al site", "Y in intermetallic compounds, on a host atom's site"], "method": "Plane-wave PAW DFT in our DFT code, in a neutral periodic cell of the ideal crystal, of fixed size, at 0 K, with no zero-point energy or spin–orbit coupling. The learned potential PET-OMat-S 1.0 proposed starting structures, and gives none of the values. r²SCAN relaxed them with quicker settings: a 2×2×2 k-mesh, a smearing of 0.2 eV, coarser grids, larger cores for a host's late metals, and plane waves that fade out around 390 eV. r²SCAN's energies are single points at those structures, on a 6×6×6 mesh (interpolated from a coarser one) with that cutoff at 570 eV and a search for lower electronic and magnetic states, and are extrapolated from a smearing of 0.1 eV to none. PBEsol, RPBE and optB86b-vdW gave single points on the coarse mesh, with spin only where r²SCAN has moments and with those structures stretched to each one's own lattice, and take r²SCAN's correction for the mesh.", "search": "The potential found 8 forms and tried 37 paths between them. r²SCAN then made 10 relaxations, screened the saddles that could matter by single points, and made 3 climbing-image elastic bands, from bent starts. No saddle's vibrations were calculated. The search allows one vacancy, within 5.4 Å of the guest, and at most one host atom on a wrong site, so it leaves out clusters of vacancies. This is diffusion through the perfect lattice, while in a real film grain boundaries are often much faster.", "definitions": "The migration barrier is the highest saddle of the lowest path found on which the guest can travel without end, over the defect's lowest form. The pair has to travel as a whole, so the vacancy must also get round the guest, or leave it and come back. A binding energy is positive where the two attract. The activation energies are the highest saddle over the lone guest on its site, with and without the cost of making the vacancy, and hold at low temperature while few guests are paired. But where a vacancy costs less than the binding energy, most guests on these sites are paired in equilibrium, so the one with equilibrium vacancies counts from the pair, and equals the migration barrier. Clusters aren't allowed for. A guest that prefers another sort of site has to pay that difference too. A removed host atom goes to a reservoir at either of two limits. Each is where the host meets that pure element (face-centred cubic Pt; face-centred cubic Al) or, if that comes first, where the other element's vacancies cost nothing. Each method has its own limits, which are named as in r²SCAN. These are outer bounds, which ignore antisites, the host's other compounds and any that the guest would form. A relaxation volume is by how much the defect would swell a free crystal, and directions are on the conventional cell's three axes.", "known_errors": "Against measurements, the main method's activation energies with equilibrium vacancies, taken at a pure element's chemical potential or midway between the two and not at these records' narrower limits, were 51% off on average (2.25 eV, and at worst 101% too high, for Mo in MoSi₂) for 10 cases in TiC, ZrC, NbC, NiAl, MoSi₂, TiSi₂, CoSi₂ and TiN, and 9 were too high. That misses our mark for the values. The other functionals erred alike. The cell's size and the search's limits explain a part. The rest, which wasn't tested, is probably that real samples are off stoichiometry, and diffuse by clusters of defects or along boundaries. So diffusion in a real film may be many decades faster. The barrier wasn't checked apart from the other terms. In tests, a final mesh 1.6 times as dense moved 9 barriers by 0.01 eV on average (0.4% of their size, and 0.03 eV at most), and 21 vacancies' formation energies by 0.03 eV on average (1.4% of their size, and 0.13 eV at most). Cells of twice the size moved 14 barriers by 0.09 eV on average (3.0% of their size, and 0.39 eV at most), and 12 vacancies' formation energies by 0.07 eV on average (2.3% of their size, and 0.29 eV at most). VASP in our DFT code's place moved 7 barriers by 0.01 eV on average (0.3% of their size, and 0.02 eV at most), and 4 vacancies' formation energies by 0.01 eV on average (0.3% of their size, and 0.02 eV at most). The search can miss a lower path or form. Of 53 routes that a test searched again, twice as hard and with other potentials, 4 ended with a saddle or a resting form over 0.1 eV lower, and 2 with one that much higher, by up to 23% of the barrier. Binding energies are less sure in proportion. The denser mesh moved 7 of them by 0.03 eV on average (9% of their size, and 0.06 eV at most), and the larger cells moved 10 by 0.04 eV (10%, and 0.14 eV at most).", "doubts": ["Some of these results are doubtful; see the notes after them."], "host": {"name": "PtAl₂", "structure": "fluorite", "space_group": "Fm-3m (225)", "r²SCAN lattice constants, Å": [5.906, 5.906, 5.906], "r²SCAN bulk modulus, GPa": 141, "supercell": "96 sites, at least 11.81 Å from their images", "formation energy, eV per atom": {"r²SCAN": -0.97, "PBEsol": -0.87, "RPBE": -0.88, "optB86b-vdW": -0.88}, "r²SCAN mean Bader charges, e": {"Pt": -4.03, "Al": 2.02}, "r²SCAN chemical potentials, in eV from the pure elements'": {"Pt-rich": {"Pt": 0.0, "Al": -1.45}, "Al-rich": {"Pt": -2.9, "Al": 0.0}}}, "values": {"migration barrier, eV": {"r²SCAN": 1.12, "PBEsol": 1.04, "RPBE": 0.97, "optB86b-vdW": 1.02}, "vacancy's formation energy, eV": {"against pure Al": {"r²SCAN": 2.47, "PBEsol": 2.51, "RPBE": 2.12, "optB86b-vdW": 2.34}, "Pt-rich": {"r²SCAN": 1.02, "PBEsol": 1.21, "RPBE": 0.8, "optB86b-vdW": 1.01}, "Al-rich": {"r²SCAN": 2.47, "PBEsol": 2.51, "RPBE": 2.12, "optB86b-vdW": 2.34}}, "activation energy with equilibrium vacancies, eV": {"Pt-rich": {"r²SCAN": 1.42, "PBEsol": 1.58, "RPBE": 1.15, "optB86b-vdW": 1.38}, "Al-rich": {"r²SCAN": 2.87, "PBEsol": 2.88, "RPBE": 2.47, "optB86b-vdW": 2.71}}, "binding energy of the lowest pair, eV": {"r²SCAN": 0.71, "PBEsol": 0.67, "RPBE": 0.62, "optB86b-vdW": 0.65}, "activation energy at a fixed concentration of vacancies, eV": {"r²SCAN": 0.4, "PBEsol": 0.37, "RPBE": 0.35, "optB86b-vdW": 0.37}, "r²SCAN binding energy of a pair 5.11 Å apart, partly with the quicker settings, eV": 0.27, "the path's highest hop that moves the guest": {"in which": "the guest moves 1.63 Å", "its top over the lowest pair, eV": {"r²SCAN": 0.07, "PBEsol": 0.05, "RPBE": 0.08, "optB86b-vdW": 0.05}}, "directions": "That barrier is for travel in all three dimensions.", "agreement": "r²SCAN, PBEsol, RPBE and optB86b-vdW put the migration barrier from 0.97 to 1.12 eV, a spread of 13% of r²SCAN's value."}, "rates": {"about": "Each is log₁₀ of a rate in s⁻¹, as ν exp(−E/kT) with that functional's energy. ν is 4.8 THz, the frequency in a sine-shaped well of the limiting hop's r²SCAN height, length and mass. That leaves out the entropy and the number of equivalent hops, which can add two or more decades, and an error of 0.1 eV is 0.75 decades at 400 °C.", "one pair's passages over the highest saddle": {"100 °C": {"r²SCAN": -2.4, "PBEsol": -1.4, "RPBE": -0.4, "optB86b-vdW": -1.1}, "400 °C": {"r²SCAN": 4.3, "PBEsol": 4.9, "RPBE": 5.5, "optB86b-vdW": 5.1}, "800 °C": {"r²SCAN": 7.4, "PBEsol": 7.8, "RPBE": 8.1, "optB86b-vdW": 7.9}}}, "the lowest form, in r²SCAN": {"form": "The guest is on a site of Al, 0.66 Å from its centre. Empty site: Al (2.3 Å from the guest).", "guest's nearest atoms' distances, Å": {"Pt": [2.67, 2.67, 2.93, 2.93], "Al": [3.13, 3.13, 3.13, 3.13]}, "guest's Bader charge, e": 1.76, "guest's Bader volume, Å³": 15.7, "guest's moment, μB": 0.0, "relaxation volume, Å³": 6.7, "atoms around the guest (x y z from it, Å)": "Pt -1.78 0.86 1.78; Pt 1.78 0.86 -1.78; Pt 1.48 -2.06 1.47; Pt -1.48 -2.06 -1.48; Al -0.05 -0.68 3.06; Al 3.06 -0.68 -0.05; Al -3.06 -0.68 0.05; Al 0.05 -0.68 -3.06"}, "the highest saddle, in r²SCAN": {"on a hop in which": "an atom of Al moves 2.94 Å", "that atom's nearest atoms' distances, Å": {"Pt": [2.41, 2.44, 2.69], "Al": [2.76, 2.78, 3.05]}, "guest's nearest atoms' distances, Å": {"Pt": [2.67, 2.71, 2.83, 2.83], "Al": [3.09, 3.1, 3.11, 3.11, 3.34, 3.39]}, "guest's Bader charge, e": 1.73, "guest's Bader volume, Å³": 15.3, "guest's moment, μB": 0.0, "relaxation volume, Å³": 9.4, "atoms around the guest (x y z from it, Å)": "Pt -1.08 1.72 -1.74; Pt -1.06 -1.75 1.78; Pt 1.88 1.49 1.51; Pt 1.87 -1.51 -1.50; Al 0.44 3.06 -0.03; Al 0.43 0.02 -3.07; Al 0.42 -3.08 0.06; Al 0.45 -0.06 3.08; Al 3.34 -0.01 -0.01; Al -3.13 -1.16 0.62"}, "path": {"about": "Energies here are r²SCAN's with the quicker settings, over form A, which is the lowest with the final ones. These hops can be repeated without end, and each round advances the guest by 2.09 Å along [1 -1 0] on average.", "forms": {"A": {"energy, eV": 0.0, "form": "The guest is on a site of Al, 0.66 Å from its centre. Empty site: Al (2.3 Å from the guest)."}, "B": {"energy, eV": 0.71, "form": "The guest is on a site of Al, 0.03 Å from its centre. Empty site: Al (4.2 Å from the guest)."}}, "hops": [{"from": "A", "to": "B", "in which": "an atom of Al moves 2.94 Å", "top, eV": 1.09}, {"from": "B", "to": "A", "in which": "an atom of Al moves 2.94 Å", "top, eV": 1.09}, {"from": "A", "to": "A", "in which": "the guest moves 1.63 Å", "top, eV": 0.09}]}, "notes_on_the_results": {"doubts": ["In r²SCAN the guest and a vacancy on the Al sites still attract by 0.27 eV when 5.11 Å apart. If that comes from the cell's size, that site's solution, binding and activation energies are off by up to as much."]}, "run_times": ["r²SCAN relaxation of the perfect supercell, in our DFT code (96 atoms): 54 s on 16 vCPUs (Intel Xeon).", "r²SCAN single points at the full cutoff, on the fine mesh with a search for lower electronic states, and on the coarse mesh, in our DFT code, 6 runs (95 to 96 atoms): 27 to 35 s each on one H100.", "single points in PBEsol, RPBE, optB86b-vdW, in our DFT code, 4 runs (95 to 96 atoms): 12 to 25 s each on one H100.", "relaxations of a reference crystal or molecule in each functional, in our DFT code, 8 runs (1 to 3 atoms): 6 to 21 s each on 8 vCPUs (AMD EPYC, Intel Xeon).", "a search for forms and paths with the learned potential PET-OMat-S 1.0, which only proposes structures (95 atoms): 374 s on 8 vCPUs (Intel Xeon).", "a stretch of the search for the lowest path, which is many r²SCAN relaxations and elastic bands, in our DFT code (95 atoms): 55 s on one H100.", "a search for single sites' forms with the learned potential PET-OMat-S 1.0, which only proposes structures, 2 runs (95 to 96 atoms): 48 to 190 s each on 4 vCPUs (AMD EPYC, Intel Xeon).", "r²SCAN relaxations of one site, in our DFT code, 2 runs (95 to 96 atoms): 23 to 34 s each on 8 vCPUs (AMD EPYC, AMD EPYC 9755)."]}